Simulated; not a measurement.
{"series": "Wet etching by acetic acid, with 3 further water molecules: Si(OSiH₃)–OSiH₃, with OH or F on the centre", "what_changes": "the number of F groups on the centre", "about": "These values are gathered from the members' own records, and the series may have further members that aren't given here. A pair of members is compared in the methods that have both. The methods disagree on it if two put it in opposite orders, each by more than any stated margin, and it's otherwise too close to tell if one is within that margin. Signs are counted likewise. A percentage is null where the mean size is within the margin. Agreement between methods doesn't show that they're right.", "quantities": [{"quantity": "the free-energy barrier at 25 °C, in kJ/mol, as the largest rise from the separate reactants, their complex or an intermediate", "methods_and_checks": ["Each cluster is a free molecule, whose name gives the bond that breaks after a dash, or as atoms 1 and 2 of its SMILES, and one step's rate isn't a film's etch rate. The functionals' values are def2-TZVPD single points by PySCF 2.15.1, in SMD water unless another continuum is named, on B3LYP-D4's structures, which a learned potential proposed, and with B3LYP-D4's vibrations. Any CCSD(T) is Psi4 1.11's DLPNO, with MP2's correction to the basis limit and ωB97M-V's solvation. The separate reactants are the cluster alone, and the etchant with its waters, each at 1 mol/L but for water, which is pure. Every method's barrier is along the path whose top is the lowest found by ωB97M-V, though it may start from a minimum beside that path, and every method's highest free energy is on that same path, which needn't be the lowest by the other methods. These calculations missed their check against measurements. ωB97M-V's barriers are 13 kJ/mol (17%) off on average for molecules in water, and order 49 of 53 clearly different pairs rightly, but its differences are about as far off as the measured ones are large. Against films' etch rates it's 27 kJ/mol (30%) off for Si, Ge and their compounds, and 44 (54%) too low for metals' oxides. It orders only 24 of 35 clear pairs of films rightly, and wrongly makes nitride faster than silica in dilute HF, and Ge slower than Si in H₂O₂."], "members": [{"member": "Si(OSiH₃)(OH)₂–OSiH₃", "note": "Associative.", "ωB97M-V": 77.6, "PBE0-D3(BJ)": 81.5, "r²SCAN-D4": 76.5, "LC-ωPBE-D3(BJ)": 82.8, "ωB97M-V in C-PCM": 86.9}, {"member": "Si(OSiH₃)F₂–OSiH₃", "note": "Associative.", "ωB97M-V": 77.1, "PBE0-D3(BJ)": 84.3, "r²SCAN-D4": 77.9, "LC-ωPBE-D3(BJ)": 82.4, "ωB97M-V in C-PCM": 80.3}], "agreement": {"margin": 4.0, "all methods": {"on_each_member's_sign": {"agree": 2, "disagree": 0}, "on_each_pair's_order": {"agree": 0, "disagree": 0, "too_close_to_tell": 1}}, "PBE0-D3(BJ) against ωB97M-V": {"on_each_member's_sign": {"agree": 2, "disagree": 0}, "on_each_pair's_order": {"agree": 0, "disagree": 0, "too_close_to_tell": 1}, "mean_difference": 5.55, "mean_absolute_difference_as_percent_of_the_mean_size": 7.2, "mean_absolute_difference_in_changes_between_members_as_percent_of_their_mean_size": null}, "r²SCAN-D4 against ωB97M-V": {"on_each_member's_sign": {"agree": 2, "disagree": 0}, "on_each_pair's_order": {"agree": 0, "disagree": 0, "too_close_to_tell": 1}, "mean_difference": -0.15, "mean_absolute_difference_as_percent_of_the_mean_size": 1.2, "mean_absolute_difference_in_changes_between_members_as_percent_of_their_mean_size": null}, "LC-ωPBE-D3(BJ) against ωB97M-V": {"on_each_member's_sign": {"agree": 2, "disagree": 0}, "on_each_pair's_order": {"agree": 0, "disagree": 0, "too_close_to_tell": 1}, "mean_difference": 5.25, "mean_absolute_difference_as_percent_of_the_mean_size": 6.8, "mean_absolute_difference_in_changes_between_members_as_percent_of_their_mean_size": null}, "ωB97M-V in C-PCM against ωB97M-V": {"on_each_member's_sign": {"agree": 2, "disagree": 0}, "on_each_pair's_order": {"agree": 0, "disagree": 0, "too_close_to_tell": 1}, "mean_difference": 6.25, "mean_absolute_difference_as_percent_of_the_mean_size": 8.1, "mean_absolute_difference_in_changes_between_members_as_percent_of_their_mean_size": null}}}, {"quantity": "the path's highest free energy above the separate reactants at 25 °C, in kJ/mol", "methods_and_checks": ["Each cluster is a free molecule, whose name gives the bond that breaks after a dash, or as atoms 1 and 2 of its SMILES, and one step's rate isn't a film's etch rate. The functionals' values are def2-TZVPD single points by PySCF 2.15.1, in SMD water unless another continuum is named, on B3LYP-D4's structures, which a learned potential proposed, and with B3LYP-D4's vibrations. Any CCSD(T) is Psi4 1.11's DLPNO, with MP2's correction to the basis limit and ωB97M-V's solvation. The separate reactants are the cluster alone, and the etchant with its waters, each at 1 mol/L but for water, which is pure. Every method's barrier is along the path whose top is the lowest found by ωB97M-V, though it may start from a minimum beside that path, and every method's highest free energy is on that same path, which needn't be the lowest by the other methods. These calculations missed their check against measurements. ωB97M-V's barriers are 13 kJ/mol (17%) off on average for molecules in water, and order 49 of 53 clearly different pairs rightly, but its differences are about as far off as the measured ones are large. Against films' etch rates it's 27 kJ/mol (30%) off for Si, Ge and their compounds, and 44 (54%) too low for metals' oxides. It orders only 24 of 35 clear pairs of films rightly, and wrongly makes nitride faster than silica in dilute HF, and Ge slower than Si in H₂O₂."], "members": [{"member": "Si(OSiH₃)(OH)₂–OSiH₃", "ωB97M-V": 77.6, "PBE0-D3(BJ)": 81.5, "r²SCAN-D4": 76.5, "LC-ωPBE-D3(BJ)": 82.8, "ωB97M-V in C-PCM": 86.9}, {"member": "Si(OSiH₃)F₂–OSiH₃", "ωB97M-V": 77.1, "PBE0-D3(BJ)": 84.3, "r²SCAN-D4": 77.9, "LC-ωPBE-D3(BJ)": 82.4, "ωB97M-V in C-PCM": 80.3}], "agreement": {"margin": 4.0, "all methods": {"on_each_member's_sign": {"agree": 2, "disagree": 0}, "on_each_pair's_order": {"agree": 0, "disagree": 0, "too_close_to_tell": 1}}, "PBE0-D3(BJ) against ωB97M-V": {"on_each_member's_sign": {"agree": 2, "disagree": 0}, "on_each_pair's_order": {"agree": 0, "disagree": 0, "too_close_to_tell": 1}, "mean_difference": 5.55, "mean_absolute_difference_as_percent_of_the_mean_size": 7.2, "mean_absolute_difference_in_changes_between_members_as_percent_of_their_mean_size": null}, "r²SCAN-D4 against ωB97M-V": {"on_each_member's_sign": {"agree": 2, "disagree": 0}, "on_each_pair's_order": {"agree": 0, "disagree": 0, "too_close_to_tell": 1}, "mean_difference": -0.15, "mean_absolute_difference_as_percent_of_the_mean_size": 1.2, "mean_absolute_difference_in_changes_between_members_as_percent_of_their_mean_size": null}, "LC-ωPBE-D3(BJ) against ωB97M-V": {"on_each_member's_sign": {"agree": 2, "disagree": 0}, "on_each_pair's_order": {"agree": 0, "disagree": 0, "too_close_to_tell": 1}, "mean_difference": 5.25, "mean_absolute_difference_as_percent_of_the_mean_size": 6.8, "mean_absolute_difference_in_changes_between_members_as_percent_of_their_mean_size": null}, "ωB97M-V in C-PCM against ωB97M-V": {"on_each_member's_sign": {"agree": 2, "disagree": 0}, "on_each_pair's_order": {"agree": 0, "disagree": 0, "too_close_to_tell": 1}, "mean_difference": 6.25, "mean_absolute_difference_as_percent_of_the_mean_size": 8.1, "mean_absolute_difference_in_changes_between_members_as_percent_of_their_mean_size": null}}}, {"quantity": "the free energy of the whole reaction with the neutral reagent, between separate molecules with no explicit water at 25 °C, in kJ/mol", "methods_and_checks": ["Each cluster is a free molecule, whose name gives the bond that breaks after a dash, or as atoms 1 and 2 of its SMILES, and one step's rate isn't a film's etch rate. The functionals' values are def2-TZVPD single points by PySCF 2.15.1, in SMD water unless another continuum is named, on B3LYP-D4's structures, which a learned potential proposed, and with B3LYP-D4's vibrations. Any CCSD(T) is Psi4 1.11's DLPNO, with MP2's correction to the basis limit and ωB97M-V's solvation. The separate reactants are the cluster alone, and the etchant with its waters, each at 1 mol/L but for water, which is pure.", "Against eight measured equilibria, ωB97M-V's net reactions are 28 kJ/mol (109%) too favourable for the four in which HF replaces a borate's OH, and 6 (47%) off on average for the rest."], "members": [{"member": "Si(OSiH₃)(OH)₂–OSiH₃", "ωB97M-V": 27.6, "PBE0-D3(BJ)": 30.5, "r²SCAN-D4": 28.1, "LC-ωPBE-D3(BJ)": 30.6, "CCSD(T)": 29.5, "ωB97M-V in C-PCM": 29.0}, {"member": "Si(OSiH₃)F₂–OSiH₃", "ωB97M-V": 39.8, "PBE0-D3(BJ)": 42.8, "r²SCAN-D4": 39.7, "LC-ωPBE-D3(BJ)": 44.2, "CCSD(T)": 40.7, "ωB97M-V in C-PCM": 40.5}], "agreement": {"margin": 4.0, "all methods": {"on_each_member's_sign": {"agree": 2, "disagree": 0}, "on_each_pair's_order": {"agree": 1, "disagree": 0}}, "PBE0-D3(BJ) against ωB97M-V": {"on_each_member's_sign": {"agree": 2, "disagree": 0}, "on_each_pair's_order": {"agree": 1, "disagree": 0}, "mean_difference": 2.95, "mean_absolute_difference_as_percent_of_the_mean_size": 8.8, "mean_absolute_difference_in_changes_between_members_as_percent_of_their_mean_size": 0.8}, "r²SCAN-D4 against ωB97M-V": {"on_each_member's_sign": {"agree": 2, "disagree": 0}, "on_each_pair's_order": {"agree": 1, "disagree": 0}, "mean_difference": 0.2, "mean_absolute_difference_as_percent_of_the_mean_size": 0.9, "mean_absolute_difference_in_changes_between_members_as_percent_of_their_mean_size": 4.9}, "LC-ωPBE-D3(BJ) against ωB97M-V": {"on_each_member's_sign": {"agree": 2, "disagree": 0}, "on_each_pair's_order": {"agree": 1, "disagree": 0}, "mean_difference": 3.7, "mean_absolute_difference_as_percent_of_the_mean_size": 11.0, "mean_absolute_difference_in_changes_between_members_as_percent_of_their_mean_size": 11.5}, "CCSD(T) against ωB97M-V": {"on_each_member's_sign": {"agree": 2, "disagree": 0}, "on_each_pair's_order": {"agree": 1, "disagree": 0}, "mean_difference": 1.4, "mean_absolute_difference_as_percent_of_the_mean_size": 4.2, "mean_absolute_difference_in_changes_between_members_as_percent_of_their_mean_size": 8.2}, "ωB97M-V in C-PCM against ωB97M-V": {"on_each_member's_sign": {"agree": 2, "disagree": 0}, "on_each_pair's_order": {"agree": 1, "disagree": 0}, "mean_difference": 1.05, "mean_absolute_difference_as_percent_of_the_mean_size": 3.1, "mean_absolute_difference_in_changes_between_members_as_percent_of_their_mean_size": 5.7}}}]}